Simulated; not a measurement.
{"formula": "Ca3BiN", "space_group": "P6_3/mmc", "property": "Bader charges", "method": {"name": "r²SCAN+rVV10, with Bader's analysis of the density", "program": "our DFT code", "known_error": "In our tests on over 100 crystals, our DFT code's and VASP's mean charges of an element differed by 0.01 e in the median, and by about 0.3 e at most, in perchlorates, where our DFT code's match a calculation with all the electrons."}, "notes": ["A Bader charge is not an oxidation state: in a salt it's usually smaller, and in an alloy it also counts how the atoms share the space.", "Our own script averages the atoms' charges, and gives any maximum of the density on a bond between two like atoms of a non-metal or metalloid to those atoms.", "The values leave out spin–orbit coupling.", "The remaining notes are on the crystal's structure and ground state.", "Without spin–orbit coupling, the gap in r²SCAN+rVV10 of a compound of Pb, Bi or Po can be far wider than the real one, as it is in PbTe and Bi₂Te₃.", "With spin–orbit coupling a gap in r²SCAN+rVV10 is usually too narrow, so it needn't be nearer the real one than the gap without."], "structure": {"cell": {"a": 6.89, "c": 5.968}, "sites": [["Ca", "6h", 0.8486, 0.6972, 0.25], ["Bi", "2c", "1/3", "2/3", 0.25], ["N", "2a", 0, 0, 0]], "relaxed_in": "r²SCAN+rVV10", "starting_structure": "a calculated one from the Alexandria database"}, "values": {"mean_charges_e": {"Ca": 1.36, "Bi": -2.11, "N": -1.96}, "mean_basin_volumes_Å3": {"Ca": 15.1, "Bi": 59.5, "N": 17.7}}, "ground_state": {"method": "r²SCAN+rVV10", "program": "our DFT code", "energy_above_hull_meV_per_atom": 58, "magnetic_order": "none"}, "notes_on_the_results": {"notes": ["The remaining notes are on the crystal's structure and ground state.", "The crystal lies 58 meV per atom above another structure of this formula, a measured one (COD 1527230) in space group Pm-3m."]}, "run_times": {"this_property": ["Our DFT code, r²SCAN+rVV10 single point with Bader charges (10 atoms, 252 k-points): 22 s on 4 vCPUs (AMD EPYC)."]}}